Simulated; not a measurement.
{"material": "amorphous Ta₂O₅ on Si₃Ge", "family": "amorphous insulators on silicon, germanium and other cubic channels", "design": {"channel": "Si3Ge", "host": "Ta", "guest": null, "share": 0.2, "nitrogen": 0}, "what": "one periodic stack of amorphous Ta₂O₅ and Si₃Ge(001), with two interfaces", "formula": "Ta32Ge24O96Si64", "method": "A stack is periodic, with two abrupt interfaces on Si₃Ge(001), and has no native oxide, interlayer, hydrogen or fixed charge. The insulator has just enough extra anions to take the electrons of the faces' cut bonds. The channel is an unstrained, ordered cell of eight atoms, and not a random alloy. The insulator was melted and quenched between the faces by the learned potential PET-MAD, with every mass set to 25 u, under restraints that keep the channel whole, its back bonds free of anions, the anions apart and the film unpolarised. Then r²SCAN relaxed it for up to about eight steps at one k-point, with the channel's inner planes held, and lined up the two sides by the potentials at their atoms. The insulator's edges are medians over 6 cells of the glass alone, which PET-MAD quenched and r²SCAN relaxed. They are from PBE0 with 1/ε∞ of exact exchange, in one snapshot of PET-MAD's zero-point and 300 K vibrations. The channel's edges are HSE06's at r²SCAN's lattice, with the valence edge raised as spin–orbit coupling raises r²SCAN's. The code is our DFT code, but for the channel's lattice and spin–orbit shift and the glass's ε∞, which are VASP's.", "check_against_measurements": {"summary": "This method failed its check, against internal photoemission from one group on 12 channels and photoemission from seven groups on silicon. Between channels, a change in the insulator's conduction edge over the channel's valence edge was 0.68 eV off (root mean square), where 0.5 was allowed and predicting no change gives 0.70. A change of insulator was 0.69 eV off for electrons, against 0.64, and 0.87 for holes, against 0.92. Without silica, both were about twice as far off as predicting no change. Against internal photoemission, the conduction edges of insulators other than silica lay 0.5 eV too low on silicon, on average, and 0.5 eV too high on germanium. Barriers for holes were 0.7 eV too high on average, and Al₂O₃'s and HfO₂'s on silicon 0.9 to 2.3 eV too high. Nine of the alloy channels weren't compared, SiGe among them. The channel's gap, which the barrier for electrons subtracts, is unchecked, as are the density, the permittivity and the bonds.", "properties": {}}, "caveats": ["The potential feels no long-range field, and it sets where the ions near the interface end up, and so the interface's dipole. Melting eight pairs again in r²SCAN moved their mean barriers by up to 0.7 eV, and the standard errors leave that out.", "A stack has a gap if r²SCAN gives it over 0.3 eV at its one k-point. The others are averaged in, and the mean is unsound if they are the majority.", "By our own rule, a cell is partly crystallised if its cations' strongest Bragg peak is over half a perfect crystal's. Glassy ones have 0.15 to 0.4 of it, and some lie between.", "The hybrid's gaps of these glasses can miss those of real films by about 2 eV either way. Silica's is 9.9 eV against a measured 8.9 (Afanas'ev and Stesmans, 2000)."], "against_photoemission": "This very pair wasn't compared. In the check's Ta₂O₅ on Si, the barrier for holes is 0.53 eV above one group's measured value. This design may miss by another amount.", "this_stack": {"electron_barrier_ev": 0.268, "hole_barrier_ev": 4.496, "r2scan_gap_at_one_k_point_ev": 0.148}, "mean_of_all_stacks": {"electron_barrier_ev": 0.82, "hole_barrier_ev": 3.944, "percent_with_a_gap": 90.0}, "partly_crystallised": false, "strongest_bragg_peak_of_the_cations": 0.226, "mean_atom_of_the_channel_faces": {"bonds_to_insulator_anions": 2.188, "bonds_to_insulator_cations": 0.0, "bonds_along_the_face": 0.0, "share_with_under_four_bonds": 0.0}, "largest_force_left_ev_angstrom": 0.809, "quench_ps": 14.1, "structure_from_learned_potential": {"lattice_angstrom": [[10.99, 0.0, 0.0], [0.0, 10.99, 0.0], [0.0, 0.0, 32.715]], "sites_fractional": [["Si", 0.9802, 0.978, 0.4132], ["Si", 0.2784, 0.2806, 0.4246], ["Si", 0.0361, 0.5257, 0.4223], ["Si", 0.2412, 0.7318, 0.4196], ["Si", 0.532, 0.0207, 0.4171], ["Si", 0.7345, 0.2243, 0.4175], ["Si", 0.4872, 0.4823, 0.4266], ["Si", 0.774, 0.7803, 0.4181], ["Ge", 0.1321, 0.3754, 0.3804], ["Si", 0.3807, 0.1334, 0.382], ["Ge", 0.1287, 0.8679, 0.3768], ["Si", 0.3864, 0.6244, 0.3809], ["Ge", 0.6216, 0.3732, 0.3813], ["Si", 0.8796, 0.1283, 0.3756], ["Ge", 0.6282, 0.8752, 0.3753], ["Si", 0.8815, 0.6261, 0.3821], ["Si", 0.0047, 0.2546, 0.3365], ["Ge", 0.2549, 0.0055, 0.3378], ["Si", 0.999, 0.7461, 0.3357], ["Ge", 0.256, 0.5039, 0.3367], ["Si", 0.4993, 0.251, 0.3364], ["Ge", 0.7535, 0.004, 0.3337], ["Si", 0.5004, 0.7485, 0.3362], ["Ge", 0.7522, 0.5016, 0.3388], ["Si", 0.1236, 0.1264, 0.2939], ["Si", 0.3764, 0.3736, 0.2939], ["Si", 0.1236, 0.6264, 0.2939], ["Si", 0.3764, 0.8736, 0.2939], ["Si", 0.6236, 0.1264, 0.2939], ["Si", 0.8764, 0.3736, 0.2939], ["Si", 0.6236, 0.6264, 0.2939], ["Si", 0.8764, 0.8736, 0.2939], ["Si", 0.9986, 0.0014, 0.2529], ["Si", 0.2514, 0.2486, 0.2529], ["Si", 0.9986, 0.5014, 0.2529], ["Si", 0.2514, 0.7486, 0.2529], ["Si", 0.4986, 0.0014, 0.2529], ["Si", 0.7514, 0.2486, 0.2529], ["Si", 0.4986, 0.5014, 0.2529], ["Si", 0.7514, 0.7486, 0.2529], ["Ge", 0.1236, 0.3736, 0.2109], ["Si", 0.3764, 0.1264, 0.2109], ["Ge", 0.1236, 0.8736, 0.2109], ["Si", 0.3764, 0.6264, 0.2109], ["Ge", 0.6236, 0.3736, 0.2109], ["Si", 0.8764, 0.1264, 0.2109], ["Ge", 0.6236, 0.8736, 0.2109], ["Si", 0.8764, 0.6264, 0.2109], ["Si", 0.9986, 0.2486, 0.168], ["Ge", 0.2514, 0.0014, 0.168], ["Si", 0.9986, 0.7486, 0.168], ["Ge", 0.2514, 0.5014, 0.168], ["Si", 0.4986, 0.2486, 0.168], ["Ge", 0.7514, 0.0014, 0.168], ["Si", 0.4986, 0.7486, 0.168], ["Ge", 0.7514, 0.5014, 0.168], ["Si", 0.1236, 0.1264, 0.126], ["Si", 0.3764, 0.3736, 0.126], ["Si", 0.1236, 0.6264, 0.126], ["Si", 0.3764, 0.8736, 0.126], ["Si", 0.6236, 0.1264, 0.126], ["Si", 0.8764, 0.3736, 0.126], ["Si", 0.6236, 0.6264, 0.126], ["Si", 0.8764, 0.8736, 0.126], ["Si", 0.9967, 0.9992, 0.0854], ["Si", 0.2455, 0.2562, 0.0844], ["Si", 0.9982, 0.5018, 0.0833], ["Si", 0.2498, 0.7475, 0.0846], ["Si", 0.4994, 0.9977, 0.0888], ["Si", 0.7528, 0.2522, 0.0839], ["Si", 0.4932, 0.5084, 0.0818], ["Si", 0.7526, 0.7481, 0.0823], ["Ge", 0.1056, 0.3626, 0.0378], ["Si", 0.3767, 0.1234, 0.0499], ["Ge", 0.0969, 0.8464, 0.0448], ["Si", 0.3754, 0.6449, 0.0365], ["Ge", 0.6171, 0.3739, 0.0416], ["Si", 0.8871, 0.1329, 0.043], ["Ge", 0.5963, 0.8595, 0.0447], ["Si", 0.8936, 0.6357, 0.0383], ["Si", 0.0488, 0.1945, 0.984], ["Ge", 0.2415, 0.9842, 0.0156], ["Si", 0.0034, 0.7353, 0.9733], ["Ge", 0.2213, 0.5215, 0.996], ["Si", 0.5083, 0.2189, 0.0042], ["Ge", 0.7174, 0.0196, 0.0138], ["Si", 0.4393, 0.795, 0.9795], ["Ge", 0.7504, 0.5065, 0.0003], ["O", 0.5436, 0.1552, 0.7291], ["Ta", 0.1341, 0.1027, 0.497], ["O", 0.2674, 0.4145, 0.6876], ["O", 0.591, 0.2206, 0.8083], ["O", 0.2705, 0.0063, 0.4943], ["O", 0.2727, 0.1014, 0.915], ["O", 0.4046, 0.2651, 0.9724], ["Ta", 0.5478, 0.1308, 0.6736], ["O", 0.9527, 0.3551, 0.8844], ["O", 0.9483, 0.5227, 0.8215], ["Ta", 0.0878, 0.1844, 0.7622], ["O", 0.1561, 0.9568, 0.8552], ["Ta", 0.8619, 0.998, 0.9231], ["O", 0.0299, 0.6729, 0.5416], ["O", 0.05, 0.0405, 0.4504], ["O", 0.509, 0.9691, 0.6633], ["O", 0.7708, 0.1266, 0.9038], ["O", 0.2639, 0.2034, 0.7471], ["Ta", 0.8554, 0.052, 0.7053], ["Ta", 0.9681, 0.5148, 0.5238], ["Ta", 0.2666, 0.6393, 0.9122], ["O", 0.9342, 0.8391, 0.8124], ["O", 0.4693, 0.2013, 0.4856], ["Ta", 0.4398, 0.2141, 0.7756], ["O", 0.1128, 0.4397, 0.5532], ["Ta", 0.4395, 0.8713, 0.7889], ["O", 0.3026, 0.7837, 0.4606], ["O", 0.6931, 0.337, 0.8829], ["O", 0.7342, 0.6687, 0.8133], ["O", 0.8793, 0.6977, 0.9485], ["O", 0.4438, 0.3038, 0.8963], ["O", 0.6443, 0.1117, 0.4296], ["Ta", 0.5752, 0.6627, 0.8381], ["O", 0.8133, 0.5783, 0.5099], ["O", 0.3851, 0.2987, 0.8207], ["O", 0.0155, 0.0421, 0.9008], ["Ta", 0.5121, 0.1616, 0.5346], ["O", 0.9753, 0.0142, 0.6693], ["Ta", 0.2932, 0.2726, 0.9265], ["O", 0.6717, 0.6623, 0.5652], ["O", 0.5135, 0.7491, 0.5119], ["O", 0.1725, 0.195, 0.5459], ["O", 0.3931, 0.6911, 0.9468], ["O", 0.4518, 0.3818, 0.7469], ["O", 0.5649, 0.8388, 0.9555], ["O", 0.6162, 0.129, 0.9871], ["O", 0.2642, 0.6037, 0.7517], ["O", 0.9243, 0.1836, 0.9557], ["O", 0.1248, 0.6444, 0.9647], ["Ta", 0.3656, 0.5053, 0.7215], ["Ta", 0.4641, 0.7997, 0.6788], ["O", 0.2029, 0.2308, 0.4638], ["O", 0.0713, 0.2661, 0.7119], ["O", 0.7832, 0.2811, 0.4617], ["O", 0.7292, 0.1217, 0.6763], ["O", 0.5599, 0.5317, 0.4686], ["Ta", 0.8177, 0.241, 0.5162], ["O", 0.7101, 0.741, 0.4615], ["O", 0.392, 0.2372, 0.5721], ["O", 0.4707, 0.9954, 0.539], ["O", 0.7858, 0.9302, 0.9715], ["O", 0.4418, 0.6706, 0.7953], ["O", 0.4929, 0.8479, 0.7356], ["O", 0.3513, 0.4447, 0.5941], ["O", 0.2743, 0.4795, 0.9433], ["Ta", 0.5438, 0.3291, 0.8509], ["O", 0.0643, 0.9443, 0.5288], ["O", 0.6675, 0.624, 0.9737], ["Ta", 0.1049, 0.8836, 0.8092], ["O", 0.2745, 0.8223, 0.8], ["O", 0.5095, 0.7501, 0.6241], ["O", 0.5796, 0.2395, 0.627], ["O", 0.1669, 0.277, 0.6279], ["Ta", 0.7098, 0.7546, 0.9381], ["O", 0.8718, 0.6455, 0.7412], ["O", 0.7944, 0.8678, 0.8961], ["O", 0.2775, 0.802, 0.5431], ["O", 0.2198, 0.8049, 0.9062], ["O", 0.5539, 0.8429, 0.8297], ["O", 0.5604, 0.4903, 0.8334], ["O", 0.1097, 0.0068, 0.7699], ["O", 0.3726, 0.3916, 0.4374], ["O", 0.0626, 0.2794, 0.8072], ["O", 0.0066, 0.4776, 0.4698], ["Ta", 0.3966, 0.8796, 0.5005], ["O", 0.6926, 0.1426, 0.5356], ["O", 0.196, 0.0602, 0.6781], ["O", 0.3697, 0.6322, 0.864], ["O", 0.8084, 0.8943, 0.7195], ["O", 0.8029, 0.4093, 0.9582], ["O", 0.1424, 0.2785, 0.9571], ["Ta", 0.2253, 0.2379, 0.6822], ["O", 0.4507, 0.6247, 0.6925], ["Ta", 0.2237, 0.3284, 0.5773], ["Ta", 0.8405, 0.7388, 0.6936], ["O", 0.8764, 0.8825, 0.4299], ["O", 0.1369, 0.631, 0.4322], ["O", 0.4125, 0.0388, 0.7899], ["O", 0.3894, 0.2066, 0.6696], ["O", 0.8762, 0.3775, 0.5453], ["O", 0.2131, 0.4631, 0.8079], ["O", 0.1191, 0.8712, 0.6118], ["O", 0.3324, 0.9036, 0.9764], ["Ta", 0.087, 0.4151, 0.8489], ["O", 0.1312, 0.0626, 0.9789], ["O", 0.0313, 0.8677, 0.9501], ["O", 0.6335, 0.6778, 0.8923], ["O", 0.0102, 0.789, 0.6866], ["O", 0.8303, 0.6623, 0.6405], ["O", 0.5854, 0.3571, 0.5489], ["Ta", 0.9025, 0.6676, 0.7989], ["O", 0.1465, 0.5764, 0.87], ["O", 0.4888, 0.9463, 0.457], ["O", 0.9166, 0.1341, 0.7507], ["O", 0.6636, 0.7452, 0.6803], ["O", 0.1999, 0.3318, 0.8795], ["O", 0.9538, 0.1534, 0.5125], ["Ta", 0.2614, 0.6231, 0.8119], ["Ta", 0.656, 0.6576, 0.6216], ["Ta", 0.5105, 0.3704, 0.5977], ["O", 0.0965, 0.6987, 0.801], ["Ta", 0.1604, 0.9657, 0.9183], ["O", 0.5984, 0.5002, 0.6268], ["Ta", 0.119, 0.8155, 0.5564], ["Ta", 0.1314, 0.9048, 0.6672], ["O", 0.2879, 0.8269, 0.6769], ["Ta", 0.6456, 0.6441, 0.5031], ["Ta", 0.8269, 0.2969, 0.9165]]}, "structure_after_r2scan": {"lattice_angstrom": [[10.99, 0.0, 0.0], [0.0, 10.99, 0.0], [0.0, 0.0, 32.715]], "sites_fractional": [["Si", 0.9778, 0.9692, 0.414], ["Si", 0.2792, 0.2725, 0.4231], ["Si", 0.0382, 0.5227, 0.4197], ["Si", 0.2421, 0.7238, 0.4172], ["Si", 0.536, 0.0145, 0.4179], ["Si", 0.7375, 0.2164, 0.4171], ["Si", 0.484, 0.4729, 0.4228], ["Si", 0.7751, 0.7708, 0.42], ["Ge", 0.1319, 0.3687, 0.3799], ["Si", 0.3834, 0.1263, 0.3825], ["Ge", 0.1286, 0.8649, 0.3771], ["Si", 0.3864, 0.619, 0.3791], ["Ge", 0.6244, 0.366, 0.3807], ["Si", 0.8818, 0.1214, 0.3759], ["Ge", 0.6297, 0.8675, 0.3765], ["Si", 0.8819, 0.6226, 0.3817], ["Si", 0.0025, 0.2509, 0.3359], ["Ge", 0.2542, 0.0037, 0.3375], ["Si", 0.9983, 0.7451, 0.3353], ["Ge", 0.2536, 0.5007, 0.3357], ["Si", 0.4983, 0.2471, 0.3361], ["Ge", 0.7515, 0.0005, 0.3339], ["Si", 0.5, 0.7468, 0.3356], ["Ge", 0.7515, 0.4999, 0.3381], ["Si", 0.1236, 0.1264, 0.2939], ["Si", 0.3764, 0.3736, 0.2939], ["Si", 0.1236, 0.6264, 0.2939], ["Si", 0.3764, 0.8736, 0.2939], ["Si", 0.6236, 0.1264, 0.2939], ["Si", 0.8764, 0.3736, 0.2939], ["Si", 0.6236, 0.6264, 0.2939], ["Si", 0.8764, 0.8736, 0.2939], ["Si", 0.9986, 0.0014, 0.2529], ["Si", 0.2514, 0.2486, 0.2529], ["Si", 0.9986, 0.5014, 0.2529], ["Si", 0.2514, 0.7486, 0.2529], ["Si", 0.4986, 0.0014, 0.2529], ["Si", 0.7514, 0.2486, 0.2529], ["Si", 0.4986, 0.5014, 0.2529], ["Si", 0.7514, 0.7486, 0.2529], ["Ge", 0.1236, 0.3736, 0.2109], ["Si", 0.3764, 0.1264, 0.2109], ["Ge", 0.1236, 0.8736, 0.2109], ["Si", 0.3764, 0.6264, 0.2109], ["Ge", 0.6236, 0.3736, 0.2109], ["Si", 0.8764, 0.1264, 0.2109], ["Ge", 0.6236, 0.8736, 0.2109], ["Si", 0.8764, 0.6264, 0.2109], ["Si", 0.9986, 0.2486, 0.168], ["Ge", 0.2514, 0.0014, 0.168], ["Si", 0.9986, 0.7486, 0.168], ["Ge", 0.2514, 0.5014, 0.168], ["Si", 0.4986, 0.2486, 0.168], ["Ge", 0.7514, 0.0014, 0.168], ["Si", 0.4986, 0.7486, 0.168], ["Ge", 0.7514, 0.5014, 0.168], ["Si", 0.1236, 0.1264, 0.126], ["Si", 0.3764, 0.3736, 0.126], ["Si", 0.1236, 0.6264, 0.126], ["Si", 0.3764, 0.8736, 0.126], ["Si", 0.6236, 0.1264, 0.126], ["Si", 0.8764, 0.3736, 0.126], ["Si", 0.6236, 0.6264, 0.126], ["Si", 0.8764, 0.8736, 0.126], ["Si", 0.995, 0.9998, 0.0858], ["Si", 0.2451, 0.257, 0.0851], ["Si", 0.9968, 0.5011, 0.0836], ["Si", 0.2479, 0.7493, 0.0848], ["Si", 0.4995, 0.9983, 0.0893], ["Si", 0.7522, 0.2522, 0.083], ["Si", 0.4939, 0.5094, 0.0813], ["Si", 0.7507, 0.7496, 0.0836], ["Ge", 0.104, 0.3606, 0.0385], ["Si", 0.3756, 0.1247, 0.0505], ["Ge", 0.0965, 0.8503, 0.0447], ["Si", 0.3733, 0.6485, 0.0361], ["Ge", 0.6124, 0.3715, 0.0403], ["Si", 0.8819, 0.1253, 0.0415], ["Ge", 0.5908, 0.8532, 0.046], ["Si", 0.8836, 0.631, 0.0391], ["Si", 0.0349, 0.1955, 0.9877], ["Ge", 0.2408, 0.9872, 0.0176], ["Si", 0.9906, 0.7435, 0.9821], ["Ge", 0.2163, 0.5215, 0.9999], ["Si", 0.5021, 0.2172, 0.0037], ["Ge", 0.7061, 0.0147, 0.0152], ["Si", 0.418, 0.7844, 0.9784], ["Ge", 0.7447, 0.5021, 0.9994], ["O", 0.5595, 0.1902, 0.7215], ["Ta", 0.1413, 0.0908, 0.4961], ["O", 0.3012, 0.4188, 0.6795], ["O", 0.5948, 0.2459, 0.8075], ["O", 0.2762, 0.9931, 0.4925], ["O", 0.2642, 0.1061, 0.9176], ["O", 0.4029, 0.2629, 0.9697], ["Ta", 0.5633, 0.1545, 0.667], ["O", 0.9308, 0.3448, 0.8791], ["O", 0.9508, 0.5388, 0.8186], ["Ta", 0.1041, 0.2068, 0.757], ["O", 0.1733, 0.9548, 0.8582], ["Ta", 0.8581, 0.9901, 0.9243], ["O", 0.0296, 0.6625, 0.5409], ["O", 0.0505, 0.0318, 0.4511], ["O", 0.5425, 0.9859, 0.6619], ["O", 0.7665, 0.1196, 0.9036], ["O", 0.28, 0.2253, 0.742], ["Ta", 0.8766, 0.0757, 0.69], ["Ta", 0.9716, 0.5084, 0.5207], ["Ta", 0.2258, 0.6392, 0.9163], ["O", 0.9471, 0.8549, 0.8141], ["O", 0.4792, 0.1822, 0.4831], ["Ta", 0.4581, 0.2365, 0.7721], ["O", 0.1253, 0.4316, 0.5465], ["Ta", 0.4486, 0.891, 0.7859], ["O", 0.3081, 0.7728, 0.4585], ["O", 0.6725, 0.3315, 0.8859], ["O", 0.7459, 0.6859, 0.8112], ["O", 0.8681, 0.7063, 0.9542], ["O", 0.4206, 0.3257, 0.893], ["O", 0.6498, 0.1036, 0.431], ["Ta", 0.5936, 0.6856, 0.8363], ["O", 0.8144, 0.5625, 0.5086], ["O", 0.3846, 0.3205, 0.8141], ["O", 0.012, 0.0367, 0.8998], ["Ta", 0.5138, 0.1417, 0.5326], ["O", 0.9853, 0.0239, 0.6511], ["Ta", 0.2779, 0.2772, 0.928], ["O", 0.6892, 0.6738, 0.5636], ["O", 0.5129, 0.7285, 0.512], ["O", 0.1917, 0.184, 0.545], ["O", 0.3698, 0.688, 0.9438], ["O", 0.478, 0.406, 0.744], ["O", 0.5483, 0.8278, 0.9581], ["O", 0.6104, 0.1264, 0.9874], ["O", 0.2762, 0.5931, 0.7475], ["O", 0.9184, 0.1819, 0.9547], ["O", 0.1102, 0.6489, 0.9699], ["Ta", 0.387, 0.5164, 0.715], ["Ta", 0.4778, 0.8226, 0.6755], ["O", 0.2062, 0.2214, 0.4632], ["O", 0.0915, 0.2967, 0.7061], ["O", 0.7911, 0.2718, 0.4615], ["O", 0.7475, 0.1553, 0.6668], ["O", 0.5577, 0.5221, 0.4639], ["Ta", 0.8273, 0.2349, 0.5159], ["O", 0.71, 0.723, 0.4627], ["O", 0.4146, 0.2568, 0.5631], ["O", 0.4711, 0.9795, 0.5398], ["O", 0.7637, 0.925, 0.97], ["O", 0.4487, 0.6888, 0.7971], ["O", 0.5037, 0.8604, 0.7333], ["O", 0.3579, 0.455, 0.5896], ["O", 0.2581, 0.4772, 0.9466], ["Ta", 0.5322, 0.3505, 0.8521], ["O", 0.073, 0.9359, 0.5288], ["O", 0.6586, 0.6146, 0.9708], ["Ta", 0.1163, 0.9039, 0.8104], ["O", 0.2813, 0.8439, 0.7921], ["O", 0.5359, 0.7754, 0.6219], ["O", 0.5864, 0.2666, 0.6202], ["O", 0.1778, 0.2848, 0.6226], ["Ta", 0.7016, 0.7573, 0.9418], ["O", 0.8855, 0.6709, 0.7394], ["O", 0.7936, 0.8619, 0.8966], ["O", 0.2814, 0.7894, 0.5414], ["O", 0.1802, 0.8043, 0.9129], ["O", 0.5626, 0.8626, 0.8271], ["O", 0.5541, 0.5144, 0.8382], ["O", 0.1208, 0.0394, 0.7758], ["O", 0.3712, 0.3841, 0.4372], ["O", 0.064, 0.2993, 0.8002], ["O", 0.0063, 0.4705, 0.4668], ["Ta", 0.401, 0.86, 0.4986], ["O", 0.6901, 0.1576, 0.5388], ["O", 0.1897, 0.0751, 0.6819], ["O", 0.3057, 0.6548, 0.8629], ["O", 0.8156, 0.9255, 0.7077], ["O", 0.801, 0.4058, 0.9573], ["O", 0.1299, 0.2771, 0.9579], ["Ta", 0.2362, 0.2503, 0.6768], ["O", 0.4585, 0.6491, 0.6883], ["Ta", 0.2374, 0.3287, 0.5712], ["Ta", 0.8472, 0.7618, 0.6917], ["O", 0.874, 0.8762, 0.433], ["O", 0.1382, 0.6262, 0.4325], ["O", 0.4317, 0.0595, 0.7846], ["O", 0.395, 0.1953, 0.6614], ["O", 0.8877, 0.3692, 0.5446], ["O", 0.199, 0.494, 0.8153], ["O", 0.128, 0.8551, 0.6105], ["O", 0.3196, 0.9022, 0.9762], ["Ta", 0.0735, 0.4183, 0.8516], ["O", 0.1263, 0.0656, 0.9814], ["O", 0.0061, 0.8817, 0.9561], ["O", 0.6274, 0.695, 0.891], ["O", 0.0326, 0.82, 0.692], ["O", 0.8497, 0.6975, 0.6373], ["O", 0.5988, 0.4353, 0.543], ["Ta", 0.9167, 0.6855, 0.797], ["O", 0.0952, 0.5514, 0.8869], ["O", 0.4978, 0.9357, 0.4581], ["O", 0.9433, 0.1463, 0.736], ["O", 0.6775, 0.7471, 0.6831], ["O", 0.184, 0.3216, 0.8782], ["O", 0.9604, 0.1421, 0.5148], ["Ta", 0.2685, 0.6421, 0.8061], ["Ta", 0.6751, 0.6745, 0.6188], ["Ta", 0.5222, 0.4015, 0.5902], ["O", 0.1065, 0.7163, 0.7991], ["Ta", 0.1493, 0.9711, 0.9241], ["O", 0.6076, 0.5207, 0.6256], ["Ta", 0.1233, 0.8034, 0.5552], ["Ta", 0.1392, 0.9188, 0.6634], ["O", 0.3086, 0.8557, 0.6712], ["Ta", 0.6433, 0.6184, 0.5027], ["Ta", 0.8166, 0.289, 0.9162]]}, "definitions": "The barrier for holes is the channel's valence edge less the insulator's, and that for electrons is the insulator's conduction edge less the channel's. By our own rule, the glass's valence edge passes over one filled level for every 20 anions, which in oxides usually puts it 0.2 to 0.7 eV under the highest, and with nitrogen can put it further. Its conduction edge passes over up to as many empty levels that are spread over fewer than ten atoms.", "run_times": ["r²SCAN and HSE06 on the channel's crystal in our DFT code (8 atoms): 120 s on 16 vCPUs (Intel Xeon).", "melt, quench and vibrations of the glass with PET-MAD, 6 runs (98 atoms): 900 to 1,981 s each on 4 vCPUs (AMD EPYC, Intel Xeon).", "r²SCAN relaxation of the glass in our DFT code, 6 runs (98 atoms): 135 to 507 s each on 16 vCPUs (AMD EPYC, Intel Xeon).", "levels of the glass in our DFT code, once with HSE06 and twice with dielectric-dependent PBE0, 6 runs (98 atoms): 205 to 414 s each on 16 vCPUs (AMD EPYC).", "melt and quench of the insulator on the channel with PET-MAD, 10 runs (216 atoms): 1,011 to 1,139 s each on 16 vCPUs (AMD EPYC).", "r²SCAN relaxation of the stack in our DFT code, 10 runs (216 atoms): 142 to 474 s each on 16 vCPUs (AMD EPYC, Intel Xeon)."]}